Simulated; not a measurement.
{"formula": "Cs2MgZnSb2", "space_group": "Ibam", "property": "Bader charges", "method": {"name": "r²SCAN+rVV10, with Bader's analysis of the density", "program": "our DFT code", "known_error": "In our tests on over 100 crystals, our DFT code's and VASP's mean charges of an element differed by 0.01 e in the median, and by about 0.3 e at most, in perchlorates, where our DFT code's match a calculation with all the electrons."}, "notes": ["A Bader charge is not an oxidation state: in a salt it's usually smaller, and in an alloy it also counts how the atoms share the space.", "Our own script averages the atoms' charges, and gives any maximum of the density on a bond between two like atoms of a non-metal or metalloid to those atoms.", "The values leave out spin–orbit coupling.", "The remaining notes are on the crystal's structure and ground state.", "The ground state's two gaps alone don't show whether spin–orbit coupling has inverted the bands.", "With spin–orbit coupling a gap in r²SCAN+rVV10 is usually too narrow, unless the bands are inverted, so it needn't be nearer the real one than the gap without."], "caution": "The crystal's structure or ground state is in some doubt; see the notes after the results.", "structure": {"cell": {"a": 6.772, "b": 17.677, "c": 6.807}, "sites": [["Cs", "8j", 0.2504, 0.3224, 0], ["Mg", "4a", 0, 0, 0.25], ["Zn", "4b", 0.5, 0, 0.25], ["Sb", "8j", 0.237, 0.5873, 0]], "relaxed_in": "r²SCAN+rVV10", "starting_structure": "a calculated one from the Alexandria database"}, "values": {"mean_charges_e": {"Cs": 0.68, "Mg": 1.54, "Zn": 0.33, "Sb": -1.61}, "mean_basin_volumes_Å3": {"Cs": 39.9, "Mg": 7.8, "Zn": 18.4, "Sb": 48.9}}, "ground_state": {"method": "r²SCAN+rVV10", "program": "our DFT code", "energy_above_hull_meV_per_atom": 28, "magnetic_order": "none"}, "notes_on_the_results": {"notes": ["The remaining notes are on the crystal's structure and ground state.", "In r²SCAN+rVV10, a gap as narrow as this crystal's is often half the real one, or less."]}, "run_times": {"this_property": ["Our DFT code, r²SCAN+rVV10 single point with Bader charges (12 atoms, 120 k-points): 54 s on 4 vCPUs (Intel Xeon)."]}}